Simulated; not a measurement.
{"formula": "Bi2NiMnO6", "space_group": "C2/c", "property": "effective masses", "method": {"name": "r²SCAN+U without spin–orbit coupling or phonons, as the bare bands' conductivity masses, averaged over each edge's carriers at 300 K", "program": "The DFT code and BoltzTraP2 26.3.1", "known_error": "We have no test on magnets, whose masses depend strongly on the functional and the U."}, "notes": ["A carrier's mass is the harmonic mean over directions.", "The distance to the next band is the least at one k-point, among the states within 0.1 eV of the edge.", "A density-of-states mass is that of one band with both spins which would hold as many carriers.", "Spin–orbit coupling on its heavy atoms can change the masses markedly.", "The moments are held in their order, which a real crystal may have lost at 300 K. Another order, even of nearly the same energy, can halve or double a heavy mass.", "These masses can depend strongly on the U, and with the same U two codes differed by a quarter in one of our tests. Real carriers in such a crystal may hop as small polarons, which are left out.", "Coordinates of k are in the reciprocal axes of the conventional cell.", "The remaining notes are on the crystal's structure and ground state.", "In our tests on oxides, the gap in r²SCAN with a U missed measured ones by 0.5 eV on average, and was about as often too wide as too narrow.", "r²SCAN+U can choose the wrong magnetic order, or give one to a crystal that really has none."], "caution": "Some of these results are doubtful; see the notes after them.", "values": {"electron_mass_mₑ": 0.65, "electron_masses_by_direction_mₑ": {"at 9° from c": 0.63, "at 9° from the normal to the bc plane": 0.64, "along b": 0.68}, "electron_density_of_states_mass_mₑ": 0.66, "effective_density_of_conduction_states_at_300_K_per_cm3": 1.4e+19, "conduction_bottom_at": "zone-boundary point k = (0.5, 0.5, −0.5)", "distance_to_the_next_conduction_band_of_its_spin_eV": 0.55, "distance_to_the_conduction_bottom_of_the_other_spin_eV": 1.2, "hole_mass_mₑ": 2.2, "hole_masses_by_direction_mₑ": {"at 13° from c": 1.4, "at 13° from the normal to the bc plane": 2.2, "along b": 5.0}, "hole_density_of_states_mass_mₑ": 2.6, "effective_density_of_valence_states_at_300_K_per_cm3": 1e+20, "valence_top_at": "near k = (1, 0.17, 0)", "distance_to_the_next_valence_band_of_its_spin_eV": 0.0, "distance_to_the_valence_top_of_the_other_spin_eV": 0.08}, "structure": {"cell": {"a": 9.479, "b": 5.432, "c": 9.583, "beta": 107.8}, "sites": [["Bi", "8f", 0.1324, 0.2206, 0.6248], ["Ni", "4e", 0, 0.2379, 0.25], ["Mn", "4c", 0.25, 0.25, 0], ["O", "8f", 0.0912, 0.1938, 0.0819], ["O", "8f", 0.1512, 0.0382, 0.8426], ["O", "8f", 0.1604, 0.4648, 0.3862]], "relaxed_in": "r²SCAN+U (U = 2.4 eV on Ni and 1.7 eV on Mn)", "starting_structure": "a calculated one from the Materials Project"}, "ground_state": {"method": "r²SCAN+U", "program": "dft", "energy_above_hull_meV_per_atom": 15, "magnetic_order": "ferromagnetic"}, "notes_on_the_results": {"notes": ["HSE06 puts the valence top at zone-boundary point k = (0.5, 0.5, −0.5), so the holes' masses may differ from these.", "The remaining notes are on the crystal's structure and ground state.", "The crystal's relaxation began in space group C2 with 20 atoms in the primitive cell, and ended within 0.03 Å of the higher symmetry of space group C2/c.", "The gap depends on the magnetic order: on the k-points of the final runs in r²SCAN+U, an order with opposed spins at +13.3 meV per Ni or Mn atom has a gap about 0.3 eV wider than the given order's."]}, "run_times": {"this_property": ["r²SCAN+U single point with band energies, 6 runs (20 atoms, 192 k-points, spin-polarised): from 41 s (bands at 69 k-points) to 2.2 min (bands at 320 k-points) on 16 vCPUs, summing to 8.8 min.", "BoltzTraP2, band interpolation and Boltzmann transport (20 atoms, 9 bands, 584 irreducible k-points): 6 s on 4 vCPUs (AMD EPYC).", "Together these used 2.3 vCPU-hours."]}}